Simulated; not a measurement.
{"formula": "Rb6Si2O7", "space_group": "P2_1/c", "property": "electronic permittivity and Born charges", "method": {"name": "HSE06 perturbation theory, with the ions held, on the structure from r²SCAN", "program": "dft", "known_error": "In our tests of HSE06 on 19 crystals without moments, the electronic permittivity was typically 2% from the measured one, and at worst 35% too low."}, "notes": ["The indices and the reflectance, at normal incidence, hold well below the gap and above the vibrations, and the polarisability is by Clausius and Mossotti's relation. A single permittivity is a mean over directions, and the single index and the reflectance follow from the mean electronic permittivity. The principal indices are listed lowest first, and the birefringence is their spread.", "Tensors have x along a and y in the plane of a and b, and a Born tensor is that of the atom at its site's listed position, with a row for each direction of the field. An element's sites are numbered in the structure's order.", "The structure's stability wasn't tested in HSE06.", "The remaining notes are on the crystal's structure and ground state.", "The gap in r²SCAN is typically 20 to 30% too narrow, by our tests."], "values": {"electronic_permittivity": 2.52, "refractive_index": 1.59, "principal_refractive_indices": [1.583, 1.587, 1.588], "birefringence": 0.006, "reflectance_below_the_gap": 0.051, "electronic_polarisability_Å3_per_formula_unit": 23.0, "electronic_permittivity_tensor": [[2.51, 0, 0.01], [0, 2.52, 0], [0.01, 0, 2.52]], "born_charges_e": [{"site": "Rb1", "mean": 1.2, "tensor": [[1.24, -0.1, -0.09], [-0.11, 1.16, 0.07], [-0.11, 0.08, 1.21]]}, {"site": "Rb2", "mean": 1.23, "tensor": [[1.15, -0.04, 0.04], [-0.05, 1.34, 0], [0.04, -0.01, 1.2]]}, {"site": "Rb3", "mean": 1.22, "tensor": [[1.29, 0.1, 0.03], [0.1, 1.23, 0.07], [0.05, 0.06, 1.14]]}, {"site": "Si", "mean": 2.82, "tensor": [[2.7, 0.06, 0.07], [0.04, 2.85, 0.14], [0.05, 0.13, 2.91]]}, {"site": "O1", "mean": -1.96, "tensor": [[-1.23, 0.31, -0.33], [0.28, -2.44, 1.03], [-0.35, 1.0, -2.23]]}, {"site": "O2", "mean": -1.84, "tensor": [[-1.81, 0.26, -0.12], [0.33, -2.08, 0.28], [-0.1, 0.2, -1.64]]}, {"site": "O3", "mean": -1.83, "tensor": [[-1.61, -0.07, 0.23], [-0.02, -1.68, 0.2], [0.3, 0.25, -2.2]]}, {"site": "O4", "mean": -1.82, "tensor": [[-2.34, -0.12, 0.01], [-0.15, -1.62, -0.03], [-0.05, -0.02, -1.5]]}]}, "structure": {"cell": {"a": 6.755, "b": 9.21, "c": 11.32, "beta": 125.57}, "sites": [["Rb", "4e", 0.1089, 0.2226, 0.2239], ["Rb", "4e", 0.293, 0.5257, 0.0458], ["Rb", "4e", 0.4801, 0.1477, 0.0915], ["Si", "4e", 0.1666, 0.6316, 0.6234], ["O", "2a", 0, 0, 0], ["O", "4e", 0.0039, 0.2234, 0.4346], ["O", "4e", 0.2296, 0.5779, 0.7789], ["O", "4e", 0.4116, 0.6555, 0.6288]], "relaxed_in": "r²SCAN", "starting_structure": "a measured one from the Crystallography Open Database"}, "ground_state": {"method": "r²SCAN", "program": "dft", "energy_above_hull_meV_per_atom": 0, "magnetic_order": "none"}, "run_times": {"this_property": ["HSE06 single point (30 atoms, 6 k-points): 13 s on 16 vCPUs (AMD EPYC).", "HSE06 DFPT permittivity and Born charges with their ground state (30 atoms, 6 k-points, further k-points of its own for the field's response): 2.0 min on 16 vCPUs (AMD EPYC).", "Together these used 35 vCPU-minutes."]}}